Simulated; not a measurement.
{"formula": "YTiFe4", "space_group": "F-43m", "property": "Bader charges", "method": {"name": "r²SCAN, with Bader's analysis of the density", "program": "our DFT code", "known_error": "In our tests on over 100 crystals, our DFT code's and VASP's mean charges of an element differed by 0.01 e in the median, and by about 0.3 e at most, in perchlorates, where our DFT code's match a calculation with all the electrons."}, "notes": ["A Bader charge is not an oxidation state: in a salt it's usually smaller, and in an alloy it also counts how the atoms share the space.", "Our own script averages the atoms' charges, and gives any maximum of the density on a bond between two like atoms of a non-metal or metalloid to those atoms.", "Electrons between the atoms, as in an electride, count as an atom's unless the density has a maximum there.", "The remaining notes are on the crystal's structure and ground state.", "r²SCAN puts the magnetic metals Cr, Fe and Co too low in energy beside many of their compounds, so one that has been made can seem unstable, most of all where that element is among its competing phases.", "r²SCAN can give a metal moments that are too large, or that the real one lacks, and can choose the wrong order."], "structure": {"cell": {"a": 7.125}, "sites": [["Y", "4a", 0, 0, 0], ["Ti", "4c", 0.25, 0.25, 0.25], ["Fe", "16e", 0.6248, 0.6248, 0.6248]], "relaxed_in": "r²SCAN", "starting_structure": "a calculated one from the Alexandria database"}, "values": {"mean_charges_e": {"Y": 1.45, "Ti": 1.08, "Fe": -0.63}, "mean_basin_volumes_Å3": {"Y": 14.2, "Ti": 12.7, "Fe": 15.9}}, "ground_state": {"method": "r²SCAN", "program": "our DFT code", "energy_above_hull_meV_per_atom": 37, "magnetic_order": "ferrimagnetic"}, "run_times": {"this_property": ["Our DFT code, r²SCAN single point with Bader charges (6 atoms, 1,024 k-points, spin-polarised): 42 s on 4 vCPUs (AMD EPYC)."]}}